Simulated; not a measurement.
{"material": "amorphous AlGaO₃ on monolayer MoTe₂", "family": "amorphous insulators on monolayer channels", "design": {"channel": "MoTe2", "host": "Al", "guest": "Ga", "share": 0.5, "nitrogen": 0}, "what": "band alignment of amorphous AlGaO₃ and monolayer MoTe₂, as the mean of 16 stacks", "method": "A stack is periodic, with one perfect trigonal prismatic sheet of 12 formula units between the two faces of a film of the insulator. The film was melted and quenched alone by the learned potential PET-MAD, with every mass set to 25 u, and four hydrogens on each face, which extra anions balance (two H₂O in an oxide). Restraints kept it within 21 Å, the anions apart, and each hydrogen on an anion near its face. That potential, with D3's dispersion, laid the sheet on the film and set the stack's height. Then r²SCAN+rVV10 relaxed its atoms for up to about eight steps at Γ, and r²SCAN at one other k-point lined up the sheet and the film's middle by the potentials at their atoms. The insulator's edges are medians over 6 cells of the glass alone, which PET-MAD quenched and r²SCAN relaxed. They are from PBE0 with 1/ε∞ of exact exchange, in one snapshot of PET-MAD's zero-point and 300 K vibrations. The sheet is cut from the 2H crystal, as r²SCAN+rVV10 relaxes that. Its edges are the free sheet's in HSE06, each moved as spin–orbit coupling moves r²SCAN's. The code is our DFT code, but for the crystal, the spin–orbit shifts and the glass's ε∞, which are VASP's. The optical permittivity is from r²SCAN in VASP.", "check_against_measurements": {"summary": "This method failed its check, against 20 barriers for holes by photoemission on MoS₂ and WS₂ of one or more layers. A change of insulator was 1.31 eV off (root mean square), where 0.5 was allowed and predicting no change gives 1.28. The values were 1.0 eV off, and the worst, one each of TiO₂ and ZnO, 2.5 eV. Three changes of channel on silica were 0.95 eV off, against 0.57. Six conduction edges by internal photoemission were from 0.4 eV too low to 1.4 eV too high. These figures are from before hydrogen was tethered to the anions in the melt. The channel's gap, which the barrier for electrons subtracts, is unchecked, as are the density, the permittivity and the bonds.", "properties": {}}, "caveats": ["The barriers rest on the dipoles of the film's faces, which the potential and the assumed amount of hydrogen set, and the standard errors leave that out. The potential feels no long-range field, and nothing keeps a film unpolarised. So a stack's barriers are for the film's middle, between faces whose own can differ by 2 eV. An insulator that is grown on a sheet may meet it quite differently, and its screening of the sheet's gap isn't included.", "A stack has a gap if r²SCAN gives it over 0.3 eV at its one k-point. The others are averaged in, and the mean is unsound if they are the majority.", "By our own rule, a cell is partly crystallised if its cations' strongest Bragg peak is over half a perfect crystal's. Glassy ones have 0.15 to 0.4 of it, and some lie between.", "The hybrid's gaps of these glasses can miss those of real films by about 2 eV either way. Silica's is 9.9 eV against a measured 8.9 (Afanas'ev and Stesmans, 2000).", "The quick quench leaves defects in some films, such as molecules of water, or silicon with under four anions."], "percent_of_stacks_with_a_gap": 100.0, "channel_gap_ev": 1.373, "values": {"electron_barrier_ev": 0.5, "hole_barrier_ev": 3.954, "insulator_gap_ev": 5.827, "density_g_cm3": 3.887, "optical_permittivity": 2.937}, "standard_errors_of_sampling": {"electron_barrier_ev": 0.12, "hole_barrier_ev": 0.127, "insulator_gap_ev": 0.113, "density_g_cm3": 0.084, "optical_permittivity": 0.05}, "standard_deviation_between_stacks_ev": 0.41, "with_the_glass_edges_from": {"r2scan": {"electron_barrier_ev": -0.379, "hole_barrier_ev": 2.243}, "hse06": {"electron_barrier_ev": -0.057, "hole_barrier_ev": 3.054}, "dielectric_dependent_pbe0_at_rest": {"electron_barrier_ev": 0.631, "hole_barrier_ev": 4.055}}, "partly_crystallised_but_counted_with_the_rest": {"stacks": "0 of 16", "cells_of_the_glass": "0 of 6"}, "estimate_for_four_sheets": {"how": "No such stack was calculated. Four free sheets' edges are placed by the potentials at their outermost sheet's atoms, in the monolayer's line-up. They are from a 6×6 k-mesh, which can widen the gap by about 0.1 eV.", "electron_barrier_ev": 0.52, "hole_barrier_ev": 3.947, "channel_gap_ev": 1.36}, "definitions": "The barrier for holes is the channel's valence edge less the insulator's, and that for electrons is the insulator's conduction edge less the channel's. By our own rule, the glass's valence edge passes over one filled level for every 20 anions, which in oxides usually puts it 0.2 to 0.7 eV under the highest, and with nitrogen can put it further. Its conduction edge passes over up to as many empty levels that are spread over fewer than ten atoms.", "run_times": ["r²SCAN and HSE06 on the channel in our DFT code, 2 runs (3 to 12 atoms): 17 to 235 s each on 16 vCPUs (AMD EPYC, Intel Xeon).", "melt, quench and vibrations of the glass with PET-MAD, 6 runs (125 atoms): 2,563 to 3,198 s each on 4 vCPUs (AMD EPYC).", "r²SCAN relaxation of the glass in our DFT code, 6 runs (125 atoms): 83 to 258 s each on 16 vCPUs (AMD EPYC).", "levels of the glass in our DFT code, once with HSE06 and twice with dielectric-dependent PBE0, 6 runs (125 atoms): 264 to 330 s each on 16 vCPUs (AMD EPYC).", "melt and quench of the film with PET-MAD, 16 runs (182 atoms): 2,465 to 5,825 s each on 4 vCPUs (AMD EPYC).", "relaxation of the sheet on the film with PET-MAD and D3, 16 runs (218 atoms): 410 to 1,453 s each on 4 vCPUs (AMD EPYC).", "r²SCAN+rVV10 relaxation of the stack in our DFT code, 16 runs (218 atoms): 96 to 310 s each on 16 vCPUs (AMD EPYC, Intel Xeon)."]}